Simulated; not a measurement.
{"formula": "BaEu(CN2)Br2", "space_group": "Cm", "property": "effective masses", "method": {"name": "r²SCAN without spin–orbit coupling or phonons, as the bare bands' conductivity masses, averaged over each edge's carriers at 300 K", "program": "The DFT code and BoltzTraP2 26.3.1", "known_error": "We have no test on magnets or on bands as narrow as its holes', whose masses depend strongly on the functional, and whose real carriers often hop as small polarons."}, "notes": ["A carrier's mass is the harmonic mean over directions.", "The distance to the next band is the least at one k-point, among the states within 0.1 eV of the edge.", "A density-of-states mass is that of one band with both spins which would hold as many carriers.", "Spin–orbit coupling on its heavy atoms can change the masses markedly.", "The moments are held in their order, which a real crystal may have lost at 300 K. Another order, even of nearly the same energy, can halve or double a heavy mass.", "Values are capped at 50 mₑ. A heavier mass is only rough, and the interpolation's noise can make it far too light.", "r²SCAN puts europium's filled 4f states too high, so the holes here may be theirs where a real crystal's aren't.", "Coordinates of k are in the reciprocal axes of the conventional cell.", "The remaining notes are on the crystal's structure and ground state.", "r²SCAN can make the volume of a compound of divalent Eu 5% too small.", "r²SCAN puts europium's filled 4f states too high, so the real gap may be much wider than r²SCAN's.", "r²SCAN can choose the wrong magnetic order, or give one to a crystal that really has none."], "caution": "Some of these results are doubtful; see the notes after them.", "values": {"electron_mass_mₑ": 0.5, "electron_masses_by_direction_mₑ": {"along b": 0.4, "at 18° from the normal to the ab plane": 0.46, "at 18° from a": 0.75}, "electron_density_of_states_mass_mₑ": 0.31, "effective_density_of_conduction_states_at_300_K_per_cm3": 4.4e+18, "conduction_bottom_at": "Γ", "distance_to_the_next_conduction_band_of_its_spin_eV": 0.42, "distance_to_the_conduction_bottom_of_the_other_spin_eV": 0.21, "hole_mass_mₑ": 45, "hole_masses_by_direction_mₑ": {"along a": 22, "along b": "over 50", "normal to the ab plane": "over 50"}, "hole_density_of_states_mass_mₑ": 16, "effective_density_of_valence_states_at_300_K_per_cm3": 1.5e+21, "valence_top_at": "zone-boundary point k = (1, 0, 0)", "distance_to_the_next_valence_band_of_its_spin_eV": 0.01, "distance_to_the_valence_top_of_the_other_spin_eV": "over 3"}, "structure": {"cell": {"a": 10.104, "b": 4.474, "c": 7.672, "beta": 96.88}, "sites": [["Ba", "2a", 0, 0, 0], ["Eu", "2a", 0.3577, 0, 0.5704], ["C", "2a", 0.6746, 0, 0.7699], ["N", "2a", 0.5616, 0, 0.8151], ["N", "2a", 0.7875, 0, 0.7244], ["Br", "2a", 0.0479, 0, 0.4494], ["Br", "2a", 0.3107, 0, 0.1521]], "relaxed_in": "r²SCAN", "starting_structure": "a calculated one from the Open Quantum Materials Database"}, "ground_state": {"method": "r²SCAN", "program": "dft", "energy_above_hull_meV_per_atom": 25, "magnetic_order": "ferromagnetic", "kind_of_order_is_decided_in_this_method": false}, "notes_on_the_results": {"notes": ["Holes, whose edge lies at the zone-boundary point k = (1, 0, 0): 21.5 mₑ along a, 52 along b and 800 normal to the ab plane, with a harmonic mean of 44.8. Their density-of-states mass, that of one band with both spins which would hold as many carriers as all their valleys do, is 15.6 mₑ. At the edge's own wavevector, the next band of its spin lies 0.07 eV lower. Among the states within 0.1 eV of the edge, that vertical distance falls to about 0.01 eV. The other spin's edge lies about 3.16 eV lower.", "HSE06 puts the valence top at zone-boundary point k = (1, 0, −0.5), so the holes' masses may differ from these.", "The gap of these bands, 1.19 eV, is well under HSE06's, 3.11, so their edges may be other states than the real ones, or have other shapes.", "The remaining notes are on the crystal's structure and ground state.", "The magnetic order is undecided, since the lowest states are too close to rank with confidence.", "The gap depends on the order: in r²SCAN and on the same k-points, another state, with opposed spins and no net moment, has a gap that is 0.09 eV wider."]}, "run_times": {"this_property": ["r²SCAN single point with band energies, 6 runs (7 atoms, 288 k-points, spin-polarised): from 28 s (bands at 1 k-point) to 43 s (bands at 241 k-points) on 16 vCPUs (Intel Xeon), summing to 3.6 min.", "BoltzTraP2, band interpolation and Boltzmann transport (7 atoms, 10 bands, 497 irreducible k-points): 10 s on 4 vCPUs (AMD EPYC).", "Together these used 59 vCPU-minutes."]}}